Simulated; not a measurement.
{"formula": "MgZn2SeO6", "space_group": "C2/c", "property": "electronic permittivity and Born charges", "method": {"name": "HSE06 perturbation theory, with the ions held, on the structure from r²SCAN", "program": "dft", "known_error": "In our tests of HSE06 on 19 crystals without moments, the electronic permittivity was typically 2% from the measured one, and at worst 35% too low."}, "notes": ["The indices and the reflectance, at normal incidence, hold well below the gap and above the vibrations, and the polarisability is by Clausius and Mossotti's relation. A single permittivity is a mean over directions, and the single index and the reflectance follow from the mean electronic permittivity. The principal indices are listed lowest first, and the birefringence is their spread.", "Tensors have x along a and y in the plane of a and b, and a Born tensor is that of the atom at its site's listed position, with a row for each direction of the field. An element's sites are numbered in the structure's order.", "The structure's stability wasn't tested in HSE06.", "The remaining notes are on the crystal's structure and ground state.", "The gap of an oxide of Zn, Cd, In or tetravalent Sn in r²SCAN is often half the real one."], "caution": "Some of these results are doubtful; see the notes after them.", "values": {"electronic_permittivity": 3.61, "refractive_index": 1.9, "principal_refractive_indices": [1.893, 1.898, 1.908], "birefringence": 0.015, "reflectance_below_the_gap": 0.096, "electronic_polarisability_Å3_per_formula_unit": 11.7, "electronic_permittivity_tensor": [[3.6, 0, -0.03], [0, 3.6, 0], [-0.03, 0, 3.62]], "born_charges_e": [{"site": "Mg", "mean": 2.06, "tensor": [[1.51, 0, 0.01], [0, 2.4, 0], [-0.06, 0, 2.26]]}, {"site": "Zn", "mean": 2.26, "tensor": [[2.39, -0.07, 0.08], [-0.28, 2.11, -0.16], [-0.02, 0.17, 2.26]]}, {"site": "Se", "mean": 4.84, "tensor": [[4.78, 0, -0.49], [0, 5.0, 0], [-0.17, 0, 4.75]]}, {"site": "O1", "mean": -1.81, "tensor": [[-1.48, -0.15, -0.39], [-0.17, -1.61, -0.16], [-0.35, -0.07, -2.33]]}, {"site": "O2", "mean": -1.98, "tensor": [[-2.24, 0.45, 0.14], [0.4, -2.09, -0.22], [0.06, -0.22, -1.62]]}, {"site": "O3", "mean": -1.92, "tensor": [[-1.82, -0.61, 0.42], [-0.62, -2.11, 0.08], [0.43, 0.15, -1.82]]}]}, "structure": {"cell": {"a": 9.366, "b": 8.776, "c": 5.181, "beta": 96.34}, "sites": [["Mg", "4e", 0, 0.0852, 0.25], ["Zn", "8f", 0.1819, 0.4014, 0.2884], ["Se", "4e", 0, 0.74, 0.25], ["O", "8f", 0.1013, 0.2454, 0.059], ["O", "8f", 0.1094, 0.1019, 0.6278], ["O", "8f", 0.1204, 0.3985, 0.6408]], "relaxed_in": "r²SCAN", "starting_structure": "a calculated one from the Alexandria database"}, "ground_state": {"method": "r²SCAN", "program": "dft", "energy_above_hull_meV_per_atom": 79, "magnetic_order": "none"}, "notes_on_the_results": {"notes": ["Those differ slightly, which adds to the error of any difference between the runs, and can by itself fail a check.", "The field's k-mesh was a little too coarse. So HSE06's response is corrected by two thirds of the change that r²SCAN shows from that mesh to a converged one, since HSE06's electronic permittivity changed by about that share in our tests. Uncorrected, the mean electronic permittivity is 3.57."]}, "run_times": {"this_property": ["HSE06 single point (20 atoms, 24 k-points): 22 s on 16 vCPUs (Intel Xeon).", "HSE06 DFPT permittivity and Born charges with their ground state (20 atoms, 24 k-points): 12 min on 16 vCPUs (Intel Xeon).", "r²SCAN DFPT permittivity and Born charges with their ground state (20 atoms, 24 k-points): 62 s on 16 vCPUs (Intel Xeon).", "r²SCAN DFPT permittivity and Born charges with their ground state (20 atoms, 75 k-points, further k-points of its own for the field's response): 1.9 min on 16 vCPUs (Intel Xeon).", "Together these used 4.1 vCPU-hours."]}}